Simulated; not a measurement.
{"formula": "NaSr2SbBr8", "space_group": "P2/m", "property": "refractive index and optical absorption", "method": {"name": "r²SCAN+rVV10 by independent particles, moved to HSE06's gap, without excitons, local fields, phonons or spin–orbit coupling", "program": "dft", "known_error": "In our tests on 54 crystals with direct gaps over 1.2 eV, it missed the refractive index measured below the gap by 3% on average, while Abbe numbers were about a quarter too high, and absorption near the edge was often only half the measured."}, "notes": ["If p, d or f levels of Sb form a band edge, spin–orbit coupling mixes them, which can shrink the spread between polarisations.", "The onsets share the error of HSE06's gap. In our tests on 31 oxides and halides of Zn, Cd, Ga, In, Ge, Sn or Sb, HSE06's gap was nearly always narrower than the measured one, by 0.55 eV on average.", "Coordinates of k are in the reciprocal axes of the conventional cell.", "The remaining notes are on the crystal's structure and ground state.", "The gap of a halide in r²SCAN+rVV10 is typically 25 to 35% too narrow, by our tests.", "With spin–orbit coupling a gap in r²SCAN+rVV10 is usually too narrow, so it needn't be nearer the real one than the gap without."], "caution": "Some of these results are doubtful; see the notes after them.", "structure": {"cell": {"a": 6.63, "b": 8.956, "c": 6.949, "beta": 90.74}, "sites": [["Na", "1a", 0, 0, 0], ["Sr", "2l", 0.5, 0.2442, 0.5], ["Sb", "1b", 0, 0.5, 0], ["Br", "2m", 0.2478, 0, 0.3382], ["Br", "2n", 0.2353, 0.5, 0.3441], ["Br", "4o", 0.2385, 0.267, 0.8582]], "relaxed_in": "r²SCAN+rVV10", "starting_structure": "a calculated one from the Alexandria database"}, "values": {"refractive_index_at_long_wavelengths": 1.96, "electronic_permittivity": 3.84, "refractive_index_at_589_nm": 2.05, "refractive_index_at_589_nm_by_polarisation": {"at 34° from a": 2.04, "at 35° from c": 2.05, "along b": 2.07}, "birefringence_at_long_wavelengths": 0.033, "birefringence_at_589_nm": 0.029, "abbe_number": 13, "onset_of_direct_absorption_at_1_per_μm_eV": 3.33, "onset_above_band_gap_eV": 0.01, "onset_of_direct_absorption_at_10_per_μm_eV": 3.64, "direct_absorption_at_589_nm_per_μm": 0, "efficiency_of_an_ideal_solar_cell_0.5_μm_thick_by_direct_absorption_percent": 2.1}, "ground_state": {"method": "r²SCAN+rVV10", "program": "dft", "energy_above_hull_meV_per_atom": 61, "magnetic_order": "none"}, "notes_on_the_results": {"notes": ["Every transition is moved up by 0.47 eV, which makes the least direct gap 3.32 eV, as in HSE06. That is also its band gap.", "The transition across r²SCAN+rVV10's least direct gap, at the zone-boundary point k = (0.5, 0.5, 0), is allowed: its Kane energy 2|p|²/m is 1.45 eV, as a mean over polarisations.", "Some polarisation reaches 1 per μm at 3.32 eV, and at 3.98 eV all of them do, a spread of 0.66 eV. The first polarisation lies at 18° from c and the last along b, 90° apart.", "Up to 10 eV, the mean ε₂, smoothed by 0.1 eV, has peaks of 5.1 at 4.3 eV, 4.6 at 5.6 eV and 4.3 at 9.4 eV.", "Spin–orbit coupling, which is left out, narrows the least direct gap by 0.13 eV, and may move the onsets by as much."]}, "run_times": {"this_property": ["HSE06 single point with band energies (12 atoms, 24 k-points, bands at 7 k-points): 24 s on 16 vCPUs (Intel Xeon).", "r²SCAN+rVV10 single point with independent-particle optics (12 atoms, 48 k-points, 24-point k-mesh for the optics, 131 bands, k·p interpolation between the k-points): 2.4 min on 4 vCPUs (Intel Xeon).", "r²SCAN+rVV10 single point with independent-particle optics (12 atoms, 48 k-points, 1 k-point for the optics, 39 empty bands): 56 s on 4 vCPUs (Intel Xeon).", "Together these used 20 vCPU-minutes."]}}